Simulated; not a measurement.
{"formula": "Cu2MgSiSe2S2", "space_group": "Fmm2", "property": "point defect", "of": {"defect": "V on Mg's site"}, "method": {"name": "HSE06 supercell at one k-point, with the atoms held where r²SCAN left them after a search in PBEsol, and corrected for its size", "program": "VASP 6.6.1, with our DFT code for the band gap and the permittivities, and pydefect 0.10.1 for the correction", "known_error": "Twelve levels of V to Ni in five semiconductors, none an oxide or halide, lay 0.2 eV too near the valence band on average and up to 0.75."}, "notes": ["Charges from +3 to −3 were calculated, in a supercell of 48 atoms whose images lie 10.2 Å apart. There, at one mean-value k-point, away from Γ, VASP relaxed 42 defect structures with PBEsol, and then, with r²SCAN, the best at each charge that the defect held. A relaxation stops, often at its first step in the second functional, once it is predicted to gain under 4 meV more in the first or 8 meV in the second, and that gain is counted. One that runs out of steps may have up to 50 meV left. The size correction (after Kumagai and Oba) uses a static permittivity of 8.5 to 8.9 by axis.", "VASP then ran HSE06 on four of the defect's structures and on the perfect cell, with the atoms held. Those are the states that were stable in r²SCAN or might become so, with any other spin that lay lowest in PBEsol but that neither of the two could hold, and the hybrid hasn't tested any other charge. The valence-band top is the perfect cell's highest level, moved by r²SCAN's step from its k-point to the true top, and the gap of 2.4 eV is HSE06's by our DFT code.", "Only the nearest neighbours are listed, so longer bonds may be left out.", "The remaining notes are on the crystal's structure and ground state.", "r²SCAN puts Cu's and Ag's filled d levels too high, so such a compound's gap is typically 0.6 to 1.1 eV too narrow, and can close."], "caution": "Some of these results are doubtful; see the notes after them.", "values": {"host_band_gap_eV": 2.41, "stable_charges": [1, 0], "transition_levels": [{"charges": "+1/0", "above_valence_band_eV": 0.22, "below_conduction_band_eV": 2.19}]}, "structure": {"cell": {"a": 7.811, "b": 7.832, "c": 10.548}, "sites": [["Cu", "8b", 0.25, 0.25, 0], ["Mg", "4a", 0, 0, 0.2234], ["Si", "4a", 0, 0, 0.7328], ["Se", "8c", 0, 0.2318, 0.864], ["S", "8d", 0.2214, 0, 0.6101]], "relaxed_in": "r²SCAN", "starting_structure": "a calculated one from the Open Quantum Materials Database"}, "ground_state": {"method": "r²SCAN", "program": "our DFT code", "energy_above_hull_meV_per_atom": 25, "magnetic_order": "none"}, "notes_on_the_results": {"notes": ["As the Fermi level rises through the gap, the defect's charge goes from +1 to 0. (+1/0) lies 0.22 eV above the valence-band top and 2.19 eV below the conduction-band bottom. No negative state was found to be stable in the gap (though the crossing (0/−1) lies only 0.02 eV inside the conduction band).", "Counting from the valence-band top, the study from r²SCAN's energies, in the same gap, has (+1/0) at 0.64 eV; (0/−1) at 2.39 eV.", "At a charge of +1, with two unpaired electrons and 89% of the atoms' spin on one V, it has 2 S at 2.40 Å and 2 Se at 2.51 Å, where Mg had 2 S at 2.48 Å and 2 Se at 2.57 Å. At a charge of 0, with three unpaired electrons and 95% of the atoms' spin on one V, it has 2 S at 2.43 Å and 2 Se at 2.62 Å, where Mg had 2 S at 2.48 Å and 2 Se at 2.57 Å, and lies 0.3 Å off the site.", "In HSE06 some of the charge is in a band at a charge of +3, so that state is left out.", "At a charge of −3 at least one starting structure didn't settle, or rearranged the whole cell, and is left out. Where V has a partly filled d or f shell, its levels are less sure, since its structures and spins come from semilocal functionals, and a hybrid too can misplace such a shell.", "HSE06 often makes so wide a gap too narrow, by a few tenths of an eV or, in the widest, by over 2 eV, so levels may lie further from one edge or both than is given, and one just inside the true gap may be missed."]}, "run_times": {"this_property": ["Our DFT code, r²SCAN single point (8 atoms, 4×4×4 k-mesh): 8 s on 4 vCPUs (AMD EPYC).", "Our DFT code, HSE06 single point with band energies (8 atoms, 4×4×4 k-mesh, bands at 3 k-points): 46 s on 16 vCPUs (AMD EPYC).", "Our DFT code, r²SCAN single point with band energies (8 atoms, 128 k-points, bands at 4 k-points): 9 s on 4 vCPUs (AMD EPYC).", "Our DFT code, r²SCAN DFPT Γ-point phonons, permittivity and Born charges with their ground state (8 atoms, 96 k-points, further k-points of its own for the field's response): 42 s on 16 vCPUs (AMD EPYC).", "pydefect, finite-size charge corrections, 50 runs: 2 to 3 s each on 4 vCPUs (AMD EPYC), summing to 2.0 min.", "Its runs, timed or not, include those on the perfect crystal, and the semilocal search for the defect's structures."]}}